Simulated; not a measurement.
{"formula": "Fe4N", "space_group": "Pm-3m", "property": "plasma frequency and Fermi velocity", "method": {"name": "r²SCAN", "program": "The DFT code and BoltzTraP2 26.3.1", "known_error": "In our tests on 28 metals, its plasma frequencies missed the measured ones by 13% in the median and were mostly too high, most of all in the magnets Fe and FeSn, at 1.7 and 2.6 times the measured."}, "notes": ["BoltzTraP2 interpolated the bands from 140 irreducible k-points. The sums over the Fermi surface are at 300 K, without spin–orbit coupling. The plasma frequency is Drude's, unscreened. All electrons are taken to have one mean free path λ, which isn't calculated. Correlations that make electrons heavier are left out.", "These are the figures of the magnetic order that is given, and can change much with that order.", "The remaining notes are on the crystal's structure and ground state.", "r²SCAN can give a metal moments that are too large, or that the real one lacks, and can choose the wrong order."], "structure": {"cell": {"a": 3.791}, "sites": [["Fe", "1a", 0, 0, 0], ["Fe", "3c", 0, 0.5, 0.5], ["N", "1b", 0.5, 0.5, 0.5]], "relaxed_in": "r²SCAN", "starting_structure": "a calculated one from the Materials Project"}, "values": {"plasma_frequency_eV": 3.2, "rms_fermi_velocity_1e5_m_per_s": 3.03, "resistivity_times_mean_free_path_1e-16_ohm_m2": 17.2, "spin_polarisation_of_current_percent": 29}, "ground_state": {"method": "r²SCAN", "program": "dft", "energy_above_hull_meV_per_atom": 20, "magnetic_order": "ferromagnetic"}, "notes_on_the_results": {"notes": ["The mean plasma frequency is 2.57 eV for the majority spin and 1.90 eV for the minority spin, which add in squares. In these sums the two spins have 0.10 and 0.37 states per eV and atom, with root-mean-square velocities of 5.29 and 2.03 × 10⁵ m/s. With one relaxation time, the current's spin polarisation is 29%, in favour of the majority spin."]}, "run_times": {"this_property": ["r²SCAN single point with band energies, 3 runs (5 atoms, 1,458 k-points, spin-polarised): from 18 s (bands at 60 k-points) to 22 s (bands at 140 k-points) on 4 vCPUs, summing to 61 s.", "BoltzTraP2, band interpolation and Boltzmann transport, 2 runs (5 atoms): 12 s (8 bands, 60 irreducible k-points) and 15 s (9 bands, 140 irreducible k-points) on 4 vCPUs (AMD EPYC).", "Together these used 5.9 vCPU-minutes."]}}